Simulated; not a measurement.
{"material": "amorphous As₃₂Ge₁₈Se₃₁S₁₉", "nominal_atomic_percent": {"As": 32.0, "Ge": 18.0, "S": 19.0, "Se": 31.0}, "how_its_cells_were_made": "A learned potential (a NEP) cooled 6 melts of about 100 atoms (starting temperature 1200 K) at 0.7 K/ps, under 0.3 GPa, and another, PET-MAD, annealed them. VASP, in r²SCAN+rVV10 without spin, then relaxed each glass's atoms and volume at 0 K. The melts were cooled under a load, which was chosen to bring six trial glasses near their measured densities. So fast a quench leaves more disorder than a real glass has, and the composition may really crystallise or unmix.", "cell": "Number 4 of 6. One cell's values scatter about the glass's.", "atoms_in_the_cell": {"As": 32, "Ge": 18, "S": 19, "Se": 31}, "structure": {"method": "A learned potential's quench, last relaxed in r²SCAN+rVV10 by our DFT code.", "cubic_cell_side_angstrom": 13.902, "positions_angstrom": {"As": [[12.92, 12.77, 9.84], [0.28, 2.08, 11.34], [7.79, 8.9, 9.57], [12.25, 7.32, 8.7], [12.63, 0.89, 8.4], [3.89, 10.42, 13.24], [13.2, 6.99, 3.48], [1.47, 6.49, 9.47], [2.6, 9.84, 6.48], [8.75, 13.81, 1.74], [7.65, 11.79, 2.78], [6.57, 7.57, 12.9], [8.47, 12.27, 6.41], [7.25, 0.58, 6.65], [3.03, 12.47, 1.85], [0.44, 7.24, 7.39], [0.6, 2.42, 8.92], [8.34, 4.53, 8.6], [2.97, 8.46, 9.7], [8.59, 9.85, 1.29], [6.06, 9.51, 11.46], [0.96, 9.13, 0.78], [8.66, 4.74, 11.04], [0.06, 12.99, 7.35], [0.38, 9.71, 7.55], [12.52, 8.11, 1.28], [11.15, 3.11, 6.45], [7.64, 2.33, 13.74], [2.24, 0.11, 6.67], [2.95, 4.85, 8.26], [3.45, 11.96, 7.41], [4.05, 10.81, 3.41]], "Ge": [[10.18, 7.65, 12.83], [10.39, 5.29, 5.51], [4.08, 13.81, 12.76], [12.17, 0.41, 4.4], [4.53, 4.64, 2.37], [12.09, 10.96, 13.63], [11.05, 7.43, 6.55], [11.15, 4.69, 10.96], [4.91, 12.03, 5.48], [6.47, 1.69, 10.11], [3.01, 8.42, 12.16], [8.91, 3.41, 2.83], [3.28, 5.09, 5.1], [6.87, 7.38, 2.78], [2.18, 2.83, 0.04], [9.83, 11.26, 11.27], [0.61, 1.32, 2.87], [7.4, 7.4, 6.39]], "S": [[1.51, 3.86, 12.06], [4.11, 6.23, 6.83], [6.72, 10.93, 6.31], [12.06, 5.06, 8.88], [5.51, 0.26, 5.27], [4.68, 3.54, 4.3], [6.6, 5.36, 1.8], [12.78, 0.0, 2.28], [13.72, 1.93, 4.89], [11.92, 6.1, 12.46], [1.02, 7.7, 12.93], [4.79, 1.74, 11.63], [6.47, 7.44, 8.5], [0.4, 11.11, 13.71], [7.87, 0.08, 13.56], [2.07, 0.63, 13.55], [4.3, 3.38, 0.54], [9.32, 12.03, 4.28], [11.47, 9.56, 11.99]], "Se": [[12.33, 8.67, 4.92], [4.44, 6.56, 12.76], [2.73, 0.44, 3.38], [5.14, 13.18, 0.9], [11.85, 2.52, 11.59], [9.79, 3.12, 0.57], [8.53, 2.13, 11.29], [7.5, 11.05, 12.54], [6.1, 3.61, 8.74], [1.84, 10.4, 4.27], [2.94, 6.27, 3.02], [6.55, 13.59, 8.83], [6.16, 8.98, 1.06], [3.44, 11.98, 11.43], [11.45, 5.28, 3.37], [2.44, 0.84, 8.97], [9.66, 2.54, 8.25], [1.57, 4.09, 6.4], [9.13, 8.0, 2.82], [9.46, 7.37, 10.37], [10.11, 1.61, 4.78], [9.22, 8.91, 6.51], [5.71, 7.98, 4.75], [8.01, 5.33, 5.31], [10.89, 12.83, 12.97], [7.2, 1.61, 2.6], [11.04, 11.77, 9.01], [12.43, 12.3, 5.63], [1.11, 10.0, 9.8], [0.54, 3.34, 1.65], [11.49, 10.2, 1.94]]}}, "density": {"method": "The volume that VASP's r²SCAN+rVV10 gave after the learned potential's quench.", "known_error": "It was about 4% under the measured density in 32 chalcogenide glasses and films.", "g_per_cm3": 4.18}, "thermal_conductivity": {"method": "Calculated by the harmonic theory of Allen and Feldman, in r²SCAN+rVV10 without spin, by our plane-wave PAW DFT code. That relaxed the cell's atoms again at its volume, to 0.003 eV/Å, and found its force constants by perturbation theory, at 300 eV and Γ. They were interpolated to 4×4×4 wavevectors, with the long-ranged forces of the Born charges. A mode's diffusivity sums its couplings to the others by the heat flux, and we gave that sum's delta function a Gaussian's standard deviation of 0.48 meV, which is four spacings of the lower half of the modes. The modes have Bose–Einstein statistics, and the structure is frozen at every temperature. Anharmonicity, the long free paths of sound waves, any electrons' heat and a film's interfaces are left out.", "known_error": "It usually reads low, and it failed its check on changes. For about 35 chalcogenide glasses and films at room temperature, it gave a median of about 0.75 of the measured value, and 0.6 to 1.15 for eight in ten. Most bulk selenides read about 0.7, as did Ge₂Sb₂Te₅, the best-measured film, while one laboratory's films and two Te-rich glasses mostly read high. It followed the changes among bulk Ge–Ga–Se glasses, but among like tellurides it did worse than assuming none. Other temperatures are unchecked, and many such glasses soften or crystallise below 600 K.", "at_300_k_w_per_m_k": 0.188, "along_x_y_and_z_at_300_k_w_per_m_k": [0.172, 0.165, 0.228], "by_temperature_w_per_m_k": {"100 K": 0.168, "150 K": 0.18, "200 K": 0.185, "250 K": 0.187, "300 K": 0.188, "400 K": 0.19, "500 K": 0.191, "600 K": 0.191}}, "dielectric_response": {"method": "Perturbation theory in r²SCAN+rVV10 by our DFT code, on one shifted k-point, with the ions' part from the harmonic modes at Γ. One soft mode can dominate that part in a cell.", "known_error": "These weren't checked against measurements, and defect levels in a quenched cell's gap can inflate them. In 99 chalcogenide cells the electronic constant was a median 6% above that of a method in VASP, and the static one 9%. In this cell, the program warned that the k-points may be too few for this response.", "electronic_dielectric_constant": 10.0, "static_dielectric_constant": 19.4, "mean_born_charges_e": {"As": 0.83, "Ge": 2.56, "S": -1.62, "Se": -1.35}}, "run_times": ["r²SCAN+rVV10 relaxation, perturbation theory with a field and Allen–Feldman sums in our DFT code (100 atoms): 827 s on 16 vCPUs (AMD EPYC)."]}